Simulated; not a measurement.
{"formula": "Ca7H12Cl2", "space_group": "P-6", "property": "lattice thermal conductivity", "of": {"temperature_K": 600}, "method": {"name": "the phonons' Boltzmann equation with three-phonon, four-phonon and isotope scattering, and wave-like tunnelling between branches, on forces from r²SCAN", "program": "The DFT code, phono3py 4.13 and FourPhonon 1.3, with our own scripts for the force constants", "known_error": "In our test of r²SCAN near 300 K on 7 crystals with such strongly damped phonons, it was typically a factor of 1.4 from the measured value, and mostly too low. None of those was a metal or a magnet, or held hydrogen."}, "notes": ["The crystal is taken as perfectly ordered, and any mixing of its elements on one kind of site, as in a solid solution, would usually lower the conductivity, and greatly if their masses differ widely.", "The conductivity is a mean over directions, for the perfect lattice as it is at 0 K, whether or not that survives to this temperature.", "The force constants were fitted to the forces in 68 randomly displaced supercells, with Born charges found by perturbation theory with r²SCAN.", "The strongest bonds set the cubic forces' share, which says little of a loosely held atom.", "The carriers' medians are weighted by the heat that each mode carries, and that of the free path needn't be the product of the other two. These medians follow whichever modes still carry the heat, so more scattering can raise them.", "Branches are counted from the lowest at each wavevector.", "The phonons' mesh has 325 wavevectors, and a listed mode's share of the heat is that of all its equivalent wavevectors together. The modes nearest Γ also stand for the longer waves that the mesh misses, so their shares, and those of the lowest frequencies, depend on the mesh.", "Tunnelling between branches is in the conductivity, and is left out of the shares of the heat and of the medians.", "Hydrogen's zero-point motion is large, and its effect on the force constants is left out. In our test, r²SCAN gave LiH 1.5 times its measured conductivity, and NaH 3 times a pressed pellet's.", "An element's sites are numbered in the order in which the structure lists them.", "Wavevectors q are in the reciprocal axes of the conventional cell.", "The remaining notes are on the crystal's structure and ground state.", "The gap in r²SCAN is typically 20 to 30% too narrow, by our tests."], "caution": "Some of these results are doubtful; see the notes after them.", "structure": {"cell": {"a": 9.296, "c": 3.664}, "sites": [["Ca", "1a", 0, 0, 0], ["Ca", "3j", 0.4112, 0.1054, 0], ["Ca", "3k", 0.1149, 0.7181, 0.5], ["H", "3j", 0.1174, 0.2752, 0], ["H", "3j", 0.4232, 0.3647, 0], ["H", "3k", 0.0476, 0.4386, 0.5], ["H", "3k", 0.2152, 0.1144, 0.5], ["Cl", "1c", "1/3", "2/3", 0], ["Cl", "1f", "2/3", "1/3", 0.5]], "relaxed_in": "r²SCAN", "starting_structure": "a calculated one from the Materials Project"}, "values": {"conductivity_W_per_m_K": 3.2, "conductivity_by_axis_W_per_m_K": {"a": 2.8, "b": 2.8, "c": 4.1}, "isotopically_pure_conductivity_W_per_m_K": 3.2, "conductivity_in_100_nm_grains_W_per_m_K": 2.8, "conductivity_by_axis_within_one_100_nm_grain_W_per_m_K": {"a": 2.4, "b": 2.4, "c": 3.6}, "frequency_below_which_heat_is_carried_in_100_nm_grains_cm-1": {"50%": 99, "90%": 171}, "percent_of_heat_by_the_lowest_three_branches_in_100_nm_grains": 62, "lattice_thermal_diffusivity_mm2_per_s": 1.2, "isochoric_heat_capacity_MJ_per_m3_K": 2.59, "heat_carriers": {"median_free_path_nm": 12, "median_speed_km_per_s": 3.6, "median_lifetime_ps": 3.2, "percent_of_heat_capacity_that_carries_half_the_heat": 1.2}, "frequency_below_which_heat_is_carried_cm-1": {"50%": 91, "90%": 165}, "percent_of_heat_by_frequency_cm-1": {"0 to 50": 18, "50 to 75": 23, "75 to 100": 14, "100 to 125": 20, "125 to 150": 11, "150 to 175": 5, "175 to 200": 2, "200 to 225": 2, "over 225": 4}, "percent_of_heat_by_branch": {"1": 21, "2": 19, "3": 27, "4": 6, "5": 6, "6": 4, "7 to 63": 18}, "modes_that_carry_the_most_heat": [{"branch": 3, "at": "q = (1/5, 0, 0)", "equivalent_wavevectors": 6, "frequency_cm-1": 54, "speed_km_per_s": 6.3, "lifetime_ps": 9.2, "percent_of_heat": 7.6}, {"branch": 2, "at": "q = (1/5, 0, 1/13)", "equivalent_wavevectors": 12, "frequency_cm-1": 45, "speed_km_per_s": 4.0, "lifetime_ps": 10, "percent_of_heat": 5.4}, {"branch": 3, "at": "q = (1/5, 0, 1/13)", "equivalent_wavevectors": 12, "frequency_cm-1": 71, "speed_km_per_s": 6.2, "lifetime_ps": 3.8, "percent_of_heat": 4.8}, {"branch": 1, "at": "q = (1/5, 0, 0)", "equivalent_wavevectors": 6, "frequency_cm-1": 33, "speed_km_per_s": 4.0, "lifetime_ps": 11, "percent_of_heat": 3.6}, {"branch": 1, "at": "q = (1/5, 0, 1/13)", "equivalent_wavevectors": 12, "frequency_cm-1": 44, "speed_km_per_s": 3.9, "lifetime_ps": 5.7, "percent_of_heat": 3.0}, {"branch": 3, "at": "q = (0, 0, 1/13)", "equivalent_wavevectors": 2, "frequency_cm-1": 48, "speed_km_per_s": 6.6, "lifetime_ps": 11, "percent_of_heat": 2.9}, {"branch": 3, "at": "q = (1/5, 1/5, 1/13)", "equivalent_wavevectors": 12, "frequency_cm-1": 100, "speed_km_per_s": 5.1, "lifetime_ps": 3.3, "percent_of_heat": 2.4}, {"branch": 3, "at": "q = (1/5, 0, 2/13)", "equivalent_wavevectors": 12, "frequency_cm-1": 104, "speed_km_per_s": 5.4, "lifetime_ps": 3.0, "percent_of_heat": 2.4}], "heat_capacity_weighted_anharmonic_linewidth_percent_of_frequency": 6.2, "cubic_forces_at_classical_thermal_displacements_percent_of_harmonic": 27, "four_phonon_percent_of_heat_carrying_phonons_scattering": 15, "tunnelling_percent_of_conductivity": 20}, "ground_state": {"method": "r²SCAN", "program": "dft", "energy_above_hull_meV_per_atom": 0, "magnetic_order": "none"}, "notes_on_the_results": {"notes": ["The conductivity would be 20% higher without four-phonon scattering, and 1% lower in the relaxation-time approximation.", "Our own correction for the longest sound waves, which phono3py's mesh samples poorly, gives 11% of the conductivity.", "The grains' walls are taken to scatter every phonon. The conductivity in grains includes 0.63 W/(m K) of tunnelling, which was calculated again with the walls' scattering added to the modes' widths. The values by axis within one grain include tunnelling.", "Tunnelling isn't calculated again for the mean values without four-phonon scattering and with one isotope of each element, but is held at 0.63 W/(m K).", "By the fitted force constants, the lowest optical mode at Γ is 109 cm⁻¹, moving the atoms mostly along c, with 92% of its kinetic energy on Ca (76% on Ca1 and 15% on Ca2); and the lowest mode of the waves that double the cell, at M, is 79 cm⁻¹, moving the atoms mostly along c, with 75% of its kinetic energy on Ca (34% on Ca2 and 32% on Ca3) and 23% on Cl (17% on Cl1). A mode can be low because its atoms are heavy, so these shares needn't show which atom is held most loosely.", "At 600 K its phonons are strongly damped. Heat then also shifts their frequencies, which is left out, and can change the value by a third or more.", "A separate calculation of its harmonic spectrum, by frozen waves, found no imaginary mode at its own wavevectors."]}, "run_times": {"this_property": ["Drawing of randomly displaced supercells: 3 s on 4 vCPUs (AMD EPYC).", "r²SCAN single point, 72 runs: from 6 s (105 atoms, 2 k-points) to 16 s (105 atoms, 2×2×2 k-mesh) on 16 vCPUs (AMD EPYC), summing to 12 min.", "r²SCAN DFPT permittivity and Born charges with their ground state (21 atoms, 63 k-points, further k-points of its own for the field's response): 15 s on 16 vCPUs (AMD EPYC).", "phono3py and FourPhonon, phonon Boltzmann transport with three-phonon scattering and randomly sampled four-phonon processes, after a fit of force constants to given forces (21 atoms, 325 three-phonon q-points): 4.1 min on 16 vCPUs (Intel Xeon).", "Together these used 4.3 vCPU-hours."]}}